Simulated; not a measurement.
{"property": "binding of a point defect to a dislocation", "host": "SiC", "host_structure": "zinc-blende", "dislocation": "Lomer edge dislocation", "burgers_vector": "1/2⟨110⟩, 3.08 Å long", "line": "⟨110⟩", "glide_plane": "{001}", "core": "Si core", "form": "5/7 ring (rings as seen along the line)", "defect": "Ta in place of Si", "series": ["Substitutes for Si, and its vacancy, at the Lomer edge dislocation (Si core) in 3C-SiC, by defect", "Ta in place of Si at the dislocations of 3C-SiC, by dislocation"], "definition": "The defect's energy in the perfect crystal less that at its best place found at the core, each over the same cell without it, so that a positive value means attraction. The defect is defined by the atoms added and removed, and may take any shape. The main value has the Fermi level at the middle of each method's own gap, and on each side the charge that HSE06 makes stable there, among those found. The cores' own bands keep their filling.", "cell": "A periodic cell of 560 atoms, 12.3 Å long along the line, has two straight dislocations of opposite sign. Each lies 15 Å from the nearest other, and the cell was strained to cancel its mean stress, except along the line. The two cores are chemically unlike. One dislocation takes the defect.", "method": "Plane-wave PAW DFT in our DFT code, at 0 K, with no vibrations or spin–orbit coupling. Every run has a cutoff of 330 eV (the middle of its fade, and below the program's default for many elements) and Gaussian smearing of 0.01 eV. r²SCAN relaxed the structures, at its own lattice. The values in HSE06 and a dielectric-dependent r²SCAN hybrid (15.3% exact exchange, which is 1/ε∞ in r²SCAN) are single points on those. Each supercell's energy follows our DFT code's search for lower electronic states, magnetic ones included. The reference is a perfect supercell of 576 atoms with the same length along the line. Forces are under 0.02 eV/Å, at the k-point (¼, ¼, ¼). Charged cells have Kumagai and Oba's correction, with r²SCAN's static permittivity (a mean of 9.8), and the two cells are aligned by the potential at the atoms farthest from the cores. A charge counts only where our own test finds its carriers bound to the defect, and not spread through the cell or along a core. A carrier that only a hybrid's own relaxation would trap is missed.", "search": "At the core the learned potential PET-MAD made 53 relaxations, from unlike sites and from random leaps. At each charge of the main search another learned potential relaxed 29 starts. DFT relaxed 13 structures: the lowest of those and some sites picked for their strain or bonding, and at other charges its own lowest and some with a bond opened. The perfect crystal was searched likewise, with 3 in DFT.", "known_errors": "This kind of calculation missed its small check against measurements. In Si, r²SCAN binds neutral O 44% and neutral B 90% more strongly than measured, and neutral Au 53% more weakly, though measurements average over sites. A weaker check of sites, mostly against images of nitride alloys, passed with 9 of 10: in eight cases in GaN, AlN and diamond (four from one experiment) r²SCAN puts the solute on the observed side of the core, as its size alone would, and in GaN it picks the dislocation that gathers more Al, but not the one that gathers more Mg. Binding energies in other hosts, and the charge levels, are unchecked. In 15 repeats, a cell with 1.8 times the atoms changed r²SCAN's binding by 0.025 eV (3%) on average, and by up to 0.08 eV (20%) for a charged dopant in GaAs. In 5, a longer line changed it by 0.016 eV (1%) on average. In 29 random cases, two searches from different seeds, one twice as wide and neither with exchanges of atoms, gave main values within 0.05 eV in 25. For a vacancy and an interstitial in SiC they differed by 0.6 and 0.7 eV (19 and 66%). In 6 cases the energy at some charge differed by over 0.1 eV, so the other charges and the levels are less sure. On 67 bindings in 14 semiconductors, r²SCAN in VASP differed by 0.024 eV (2%) on average, and at most by 0.18 eV (43%), for Cu in InP. That leaves out five in which VASP ended in another spin state, and those in which it gave no value. In 58 tests of r²SCAN, PBEsol and RPBE on small cells, these settings gave forces within 0.5% of those at 600 eV with the default cores.", "doubts": ["Some of these results are doubtful; see the notes after them."], "charge": {"at_the_core": 1, "in_the_perfect_crystal": 1}, "binding_energy_eV": {"r²SCAN": 1.47, "HSE06": 1.47, "dielectric-dependent r²SCAN hybrid": 1.49}, "agreement": "All find attraction. They span 0.02 eV, or 1% of their mean size.", "by_charge": {"+1": {"r²SCAN at the core": "4 C at 2.03–2.23 Å, 0.0 μB", "r²SCAN in the perfect crystal": "4 C at 2.02 Å, 0.0 μB", "binding_eV": {"r²SCAN": 1.47, "HSE06": 1.47}}, "0": {"r²SCAN at the core": "3 C + 1 Si at 1.95–2.44 Å, 1.0 μB, and metastable, as freeing carriers to a band gains 2.63 eV", "r²SCAN in the perfect crystal": "leaves electrons in a band"}, "−1": {"r²SCAN at the core": "4 C at 1.98–2.45 Å, 0.0 μB, but not stable while the clean core is neutral, so the core itself may hold these carriers", "r²SCAN in the perfect crystal": "leaves electrons in a band"}}, "charge_levels": {"about": "Transitions between the charges that count, in eV above the perfect crystal's valence edge, so with no shallow, hydrogen-like ones. HSE06 has only the charges that r²SCAN makes stable in or near its gap, at the core or in the crystal. The core's are given only within the window in which the clean core stays neutral, as judged by the clean array's bands and by opening a bond to trap two carriers.", "r²SCAN": {"crystal's_gap": 1.72, "in_the_perfect_crystal": "none found", "window": [0.34, 1.66], "at_the_core": "none found", "binding_eV_with_the_Fermi_level_at_the_window's_ends": [1.47, 1.47]}, "HSE06": {"crystal's_gap": 2.23, "in_the_perfect_crystal": "none found", "window": [0.34, 2.18], "at_the_core": "none found", "binding_eV_with_the_Fermi_level_at_the_window's_ends": [1.47, 1.47]}}, "structures_in_r²SCAN": {"about": "Of the main states. Atoms are given in Å from the guest, with z along the line, and at the core y normal to {001}. The crystal's nearest neighbours are 1.89 Å apart. A Löwdin charge depends on its basis, and suits only a comparison of the two places.", "clean_core": {"period_ang": 3.08, "in_6.16_ang_of_line": {"rings_of_3_4_5_or_7_atoms": {"5": 4, "7": 4}, "atoms_without_their_four_usual_neighbours": {"Si bonded to 3 C and 1 Si": 4}}, "shortest_and_longest_bonds_ang": {"Si–C": [1.8, 2.18], "Si–Si": [2.3, 2.3]}, "least_and_greatest_bond_angle_deg": [97, 129]}, "at_the_core": {"ang_from_the_core's_middle": 1.8, "side": "level with its middle", "clean_site's_Voronoi_volume_percent_over_the_crystal's": 14.5, "clean_site's_neighbours": {"C": 4}, "electron's_potential_energy_at_the_clean_site_over_the_far_atoms'_eV": -0.41, "nearest_atoms": "4 C at 2.03–2.23 Å", "ang_off_its_site": 0.14, "host_atoms_that_moved_over_0.3_bonds": 0, "Lowdin_charge_e": 1.27, "moment_added_to_the_cell_muB": 0.0, "charge_correction_eV": 0.11, "atoms": ["Ta 0.00 0.00 0.00", "C -0.56 -1.12 -1.59", "C -0.56 -1.12 1.59", "C -1.64 1.22 0.00", "C 1.98 1.02 0.00", "Si 0.65 -2.51 -1.54", "Si 0.65 -2.51 1.54", "Si -0.15 0.01 3.11", "Si -0.15 0.01 -3.11", "Si -1.46 2.34 1.56", "Si -1.46 2.34 -1.56", "Si 1.87 2.17 1.55", "Si 1.87 2.17 -1.55", "Si -3.37 0.13 0.00"]}, "in_the_perfect_crystal": {"nearest_atoms": "4 C at 2.02 Å", "ang_off_its_site": 0.0, "host_atoms_that_moved_over_0.3_bonds": 0, "Lowdin_charge_e": 1.25, "moment_added_to_the_cell_muB": 0.0, "charge_correction_eV": 0.11, "atoms": ["Ta 0.00 0.00 0.00", "C 0.95 -0.67 -1.64", "C 0.95 -0.67 1.64", "C 0.00 2.02 0.00", "C -1.90 -0.67 0.00", "Si -0.01 0.01 -3.13", "Si -0.01 0.01 3.13", "Si -2.71 0.01 -1.57", "Si -0.91 2.55 -1.57", "Si -2.71 0.01 1.57", "Si -0.91 2.55 1.57", "Si -1.80 -2.56 0.00", "Si 1.82 2.55 0.00", "Si 0.90 -2.57 -1.56", "Si 0.90 -2.57 1.56", "Si 2.72 0.00 1.56", "Si 2.72 0.00 -1.56"]}}, "notes_on_the_results": {"doubts": ["So whatever happens over about 5 Å from a core may owe more to the cell than to a lone dislocation."]}, "run_times": ["r²SCAN relaxation of the host alone in the dipole's cell, with a search for lower electronic states, in our DFT code (560 atoms): 261 s on 16 vCPUs (AMD EPYC).", "a search of a defect's sites and shapes, with the learned potential PET-MAD, 2 runs (560 to 576 atoms): 248 to 282 s each on 16 vCPUs (AMD EPYC).", "r²SCAN relaxation of the defect in the dipole's cell, with a search for lower electronic states, in our DFT code, 13 runs (560 atoms): 22 to 42 s each on one H100.", "relaxations with a learned potential, and not DFT, 6 runs (560 to 576 atoms): 4 to 7 s each on one shared H100.", "HSE06 single point of the defect in the dipole's cell, with a search for lower electronic states, in our DFT code, 2 runs (560 atoms): 44 to 50 s each on one H100.", "HSE06 single point of the host alone in the dipole's cell, with a search for lower electronic states, in our DFT code (560 atoms): 32 s on one H100.", "r²SCAN relaxation of carriers that the clean core traps, in the dipole's cell, with a search for lower electronic states, in our DFT code, 2 runs (560 atoms): 277 to 365 s each on 16 vCPUs (AMD EPYC).", "dielectric-dependent r²SCAN hybrid single point of the defect in the dipole's cell, with a search for lower electronic states, in our DFT code (560 atoms): 57 s on one H100.", "dielectric-dependent r²SCAN hybrid single point of the host alone in the dipole's cell, with a search for lower electronic states, in our DFT code (560 atoms): 39 s on one H200.", "r²SCAN relaxation of the host alone in the perfect supercell, with a search for lower electronic states, in our DFT code (576 atoms): 245 s on 16 vCPUs (AMD EPYC).", "r²SCAN relaxation of the defect in the perfect supercell, with a search for lower electronic states, in our DFT code, 3 runs (576 atoms): 22 to 30 s each on one H100.", "HSE06 single point of the defect in the perfect supercell, with a search for lower electronic states, in our DFT code (576 atoms): 34 s on one H100.", "HSE06 single point of the host alone in the perfect supercell, with a search for lower electronic states, in our DFT code (576 atoms): 29 s on one H200.", "dielectric-dependent r²SCAN hybrid single point of the defect in the perfect supercell, with a search for lower electronic states, in our DFT code (576 atoms): 43 s on one H100.", "dielectric-dependent r²SCAN hybrid single point of the host alone in the perfect supercell, with a search for lower electronic states, in our DFT code (576 atoms): 36 s on one H200."]}